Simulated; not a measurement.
{"material": "amorphous Sr₀.₉Hf₀.₁O₁.₁ on Si", "family": "amorphous insulators on silicon, germanium and other cubic channels", "design": {"channel": "Si", "host": "Sr", "guest": "Hf", "share": 0.1, "nitrogen": 0}, "what": "one cell of amorphous Sr₀.₉Hf₀.₁O₁.₁", "formula": "Hf5Sr43O53", "method": "Quenched from the melt with the learned potential PET-MAD, which also gave the vibrations, and relaxed with its cell in r²SCAN (our DFT code). The gap with vibrations is from one snapshot, so its difference from the gap at rest is noisy. A gap is at Γ. It passes over one filled level for every 20 anions, and up to as many empty ones that are spread over fewer than ten atoms. The optical permittivity is from r²SCAN in VASP.", "check_against_measurements": {"summary": "This method failed its check, against internal photoemission from one group on 12 channels and photoemission from seven groups on silicon. Between channels, a change in the insulator's conduction edge over the channel's valence edge was 0.68 eV off (root mean square), where 0.5 was allowed and predicting no change gives 0.70. A change of insulator was 0.69 eV off for electrons, against 0.64, and 0.87 for holes, against 0.92. Without silica, both were about twice as far off as predicting no change. Against internal photoemission, the conduction edges of insulators other than silica lay 0.5 eV too low on silicon, on average, and 0.5 eV too high on germanium. Barriers for holes were 0.7 eV too high on average, and Al₂O₃'s and HfO₂'s on silicon 0.9 to 2.3 eV too high. Nine of the alloy channels weren't compared, SiGe among them. The channel's gap, which the barrier for electrons subtracts, is unchecked, as are the density, the permittivity and the bonds.", "properties": {}}, "caveats": ["By our own rule, a cell is partly crystallised if its cations' strongest Bragg peak is over half a perfect crystal's. Glassy ones have 0.15 to 0.4 of it, and some lie between.", "The hybrid's gaps of these glasses can miss those of real films by about 2 eV either way. Silica's is 9.9 eV against a measured 8.9 (Afanas'ev and Stesmans, 2000)."], "quench_ps": 13.8, "partly_crystallised": false, "gap_ev": {"r2scan": 2.449, "hse06": 3.359, "dielectric_dependent_pbe0": 4.588, "dielectric_dependent_pbe0_with_vibrations": 4.374}, "cations": {"Hf": {"anions_around": 4.8, "median_bond_angstrom": 2.003}, "Sr": {"anions_around": 5.233, "median_bond_angstrom": 2.516}}, "largest_force_left_ev_angstrom": 0.041, "structure_from_learned_potential": {"lattice_angstrom": [[12.708, 0.0, 0.0], [0.0, 12.708, 0.0], [0.0, 0.0, 12.708]], "sites_fractional": [["Hf", 0.2859, 0.4745, 0.9471], ["Sr", 0.3816, 0.5272, 0.718], ["O", 0.4726, 0.3196, 0.1445], ["Sr", 0.4226, 0.8315, 0.167], ["Sr", 0.5968, 0.7769, 0.3771], ["O", 0.2485, 0.3558, 0.0413], ["O", 0.9363, 0.0081, 0.1563], ["Sr", 0.0079, 0.8868, 0.7736], ["O", 0.9042, 0.7971, 0.938], ["O", 0.1492, 0.3167, 0.4757], ["Hf", 0.0312, 0.3218, 0.377], ["O", 0.7026, 0.3361, 0.9276], ["O", 0.4644, 0.124, 0.9319], ["Sr", 0.9356, 0.765, 0.5408], ["Sr", 0.0532, 0.9327, 0.0153], ["Sr", 0.0958, 0.1373, 0.1964], ["Sr", 0.8231, 0.055, 0.3074], ["Sr", 0.8739, 0.3671, 0.8331], ["O", 0.5217, 0.5993, 0.442], ["O", 0.0198, 0.3924, 0.7014], ["Sr", 0.5366, 0.8405, 0.7379], ["O", 0.6102, 0.8679, 0.182], ["O", 0.6968, 0.0832, 0.9384], ["O", 0.1199, 0.9186, 0.6129], ["O", 0.1287, 0.986, 0.3104], ["Sr", 0.2488, 0.7455, 0.9699], ["O", 0.2877, 0.0703, 0.5128], ["O", 0.2647, 0.1969, 0.2684], ["Hf", 0.5624, 0.0207, 0.2768], ["O", 0.4403, 0.4882, 0.9309], ["Sr", 0.814, 0.5427, 0.3223], ["Sr", 0.6153, 0.4775, 0.8423], ["O", 0.0539, 0.6419, 0.6332], ["Sr", 0.5617, 0.9693, 0.0104], ["Sr", 0.5781, 0.2969, 0.2997], ["O", 0.0821, 0.3507, 0.2355], ["O", 0.1721, 0.8679, 0.8537], ["Sr", 0.3489, 0.1822, 0.0819], ["O", 0.7637, 0.5153, 0.7255], ["Sr", 0.5951, 0.1578, 0.805], ["Sr", 0.789, 0.6842, 0.8265], ["O", 0.6517, 0.8216, 0.9034], ["O", 0.9143, 0.9237, 0.4302], ["O", 0.2334, 0.4119, 0.8169], ["Sr", 0.493, 0.9836, 0.5223], ["Sr", 0.093, 0.1712, 0.8866], ["O", 0.1234, 0.7799, 0.1285], ["O", 0.4442, 0.0268, 0.1647], ["O", 0.9378, 0.5166, 0.933], ["Sr", 0.6052, 0.2266, 0.0479], ["Sr", 0.2888, 0.375, 0.2331], ["Sr", 0.7445, 0.9331, 0.5607], ["Sr", 0.6423, 0.6305, 0.5879], ["Sr", 0.1886, 0.3083, 0.6663], ["Sr", 0.7853, 0.474, 0.0619], ["O", 0.5972, 0.8166, 0.5611], ["Sr", 0.7781, 0.9476, 0.8375], ["O", 0.3057, 0.6152, 0.5668], ["O", 0.3887, 0.6482, 0.1159], ["Sr", 0.7384, 0.7641, 0.0752], ["O", 0.2681, 0.6253, 0.8308], ["O", 0.9627, 0.1828, 0.3674], ["O", 0.4923, 0.1238, 0.3785], ["O", 0.8044, 0.643, 0.4817], ["O", 0.6884, 0.4349, 0.2199], ["O", 0.8593, 0.6376, 0.1655], ["O", 0.6662, 0.9719, 0.3911], ["Sr", 0.1483, 0.5248, 0.5079], ["Sr", 0.0069, 0.8635, 0.2621], ["Sr", 0.8988, 0.5046, 0.5962], ["Sr", 0.5223, 0.5004, 0.1264], ["O", 0.4557, 0.8983, 0.3493], ["O", 0.9559, 0.0373, 0.8799], ["O", 0.4308, 0.3935, 0.3648], ["Sr", 0.0553, 0.0411, 0.4657], ["O", 0.3621, 0.9217, 0.6882], ["O", 0.2641, 0.5398, 0.3545], ["O", 0.1827, 0.0811, 0.023], ["O", 0.2117, 0.1261, 0.7395], ["O", 0.3492, 0.4065, 0.5688], ["Sr", 0.8553, 0.1265, 0.0225], ["Hf", 0.243, 0.0084, 0.6446], ["Hf", 0.389, 0.5189, 0.4535], ["Sr", 0.224, 0.6334, 0.1969], ["O", 0.409, 0.8538, 0.9707], ["O", 0.9529, 0.4473, 0.4205], ["O", 0.6602, 0.5944, 0.9949], ["O", 0.5383, 0.6397, 0.752], ["O", 0.6312, 0.0136, 0.6942], ["O", 0.1694, 0.562, 0.0234], ["Sr", 0.992, 0.666, 0.0384], ["Sr", 0.5002, 0.6855, 0.9367], ["O", 0.8412, 0.826, 0.6916], ["Sr", 0.3101, 0.0236, 0.3203], ["Sr", 0.229, 0.748, 0.6798], ["Sr", 0.3409, 0.2478, 0.4481], ["Sr", 0.3143, 0.9996, 0.8935], ["Sr", 0.0839, 0.542, 0.7999], ["Sr", 0.0591, 0.403, 0.0583], ["O", 0.6652, 0.1252, 0.2083], ["O", 0.9637, 0.2708, 0.9783]]}, "structure_after_r2scan": {"lattice_angstrom": [[12.63, -0.374, 0.128], [-0.374, 12.712, -0.004], [0.128, -0.004, 12.777]], "sites_fractional": [["Hf", 0.2813, 0.469, 0.9472], ["Sr", 0.3825, 0.5312, 0.718], ["O", 0.4775, 0.3228, 0.1408], ["Sr", 0.4191, 0.837, 0.1633], ["Sr", 0.5827, 0.7805, 0.3741], ["O", 0.2453, 0.349, 0.042], ["O", 0.9311, 0.9897, 0.1541], ["Sr", 0.006, 0.8787, 0.7818], ["O", 0.9069, 0.7868, 0.9369], ["O", 0.1467, 0.3161, 0.4732], ["Hf", 0.0268, 0.3172, 0.3795], ["O", 0.702, 0.3516, 0.9359], ["O", 0.4687, 0.125, 0.9281], ["Sr", 0.942, 0.7678, 0.5476], ["Sr", 0.0587, 0.9279, 0.017], ["Sr", 0.0975, 0.1327, 0.1979], ["Sr", 0.8239, 0.0465, 0.3051], ["Sr", 0.8727, 0.358, 0.8438], ["O", 0.5221, 0.6014, 0.4455], ["O", 0.0149, 0.3904, 0.6982], ["Sr", 0.5343, 0.8451, 0.7359], ["O", 0.6097, 0.8782, 0.1798], ["O", 0.7028, 0.0959, 0.9288], ["O", 0.1146, 0.9105, 0.6122], ["O", 0.1233, 0.9818, 0.3063], ["Sr", 0.2516, 0.7409, 0.9676], ["O", 0.2814, 0.0663, 0.5082], ["O", 0.2666, 0.1944, 0.2668], ["Hf", 0.5639, 0.0252, 0.2727], ["O", 0.4357, 0.4946, 0.9313], ["Sr", 0.8183, 0.5493, 0.326], ["Sr", 0.6127, 0.4806, 0.8476], ["O", 0.0534, 0.6407, 0.6364], ["Sr", 0.5653, 0.975, 0.0067], ["Sr", 0.5757, 0.3032, 0.2973], ["O", 0.0819, 0.3403, 0.2384], ["O", 0.1717, 0.8606, 0.8568], ["Sr", 0.3525, 0.1824, 0.0802], ["O", 0.7613, 0.5172, 0.7304], ["Sr", 0.598, 0.162, 0.7991], ["Sr", 0.7746, 0.6935, 0.825], ["O", 0.6554, 0.8338, 0.9041], ["O", 0.9091, 0.9159, 0.4278], ["O", 0.2257, 0.4037, 0.8191], ["Sr", 0.4932, 0.987, 0.5169], ["Sr", 0.1019, 0.1734, 0.8902], ["O", 0.1318, 0.7765, 0.1287], ["O", 0.4475, 0.0321, 0.1618], ["O", 0.9443, 0.5028, 0.9469], ["Sr", 0.6107, 0.229, 0.048], ["Sr", 0.2869, 0.3737, 0.2325], ["Sr", 0.7461, 0.9335, 0.554], ["Sr", 0.6449, 0.6368, 0.5876], ["Sr", 0.1832, 0.3072, 0.6628], ["Sr", 0.7817, 0.4865, 0.0626], ["O", 0.5928, 0.8184, 0.558], ["Sr", 0.7779, 0.9623, 0.8235], ["O", 0.304, 0.6101, 0.5685], ["O", 0.3948, 0.6522, 0.1207], ["Sr", 0.7495, 0.7797, 0.0754], ["O", 0.2648, 0.6226, 0.8264], ["O", 0.96, 0.1738, 0.3721], ["O", 0.4933, 0.1264, 0.3754], ["O", 0.8129, 0.6371, 0.4901], ["O", 0.688, 0.448, 0.2226], ["O", 0.8683, 0.6618, 0.1758], ["O", 0.66, 0.9771, 0.3911], ["Sr", 0.1408, 0.5236, 0.5085], ["Sr", 0.9972, 0.8488, 0.2604], ["Sr", 0.8932, 0.5004, 0.5998], ["Sr", 0.5229, 0.5064, 0.1307], ["O", 0.4485, 0.8992, 0.3458], ["O", 0.9612, 0.0313, 0.8836], ["O", 0.4282, 0.3963, 0.3608], ["Sr", 0.0555, 0.0358, 0.4629], ["O", 0.3606, 0.9275, 0.6846], ["O", 0.2629, 0.5373, 0.3572], ["O", 0.1862, 0.0789, 0.022], ["O", 0.2085, 0.1235, 0.7338], ["O", 0.3545, 0.403, 0.5708], ["Sr", 0.8583, 0.1126, 0.0279], ["Hf", 0.2392, 0.0057, 0.6419], ["Hf", 0.387, 0.5167, 0.4548], ["Sr", 0.2259, 0.6309, 0.2001], ["O", 0.4117, 0.8563, 0.9634], ["O", 0.9524, 0.4434, 0.4204], ["O", 0.6641, 0.6055, 0.9964], ["O", 0.5477, 0.6465, 0.757], ["O", 0.6374, 0.0176, 0.692], ["O", 0.1737, 0.5562, 0.0277], ["Sr", 0.9964, 0.664, 0.0374], ["Sr", 0.5055, 0.691, 0.9417], ["O", 0.8361, 0.8303, 0.6899], ["Sr", 0.3082, 0.0216, 0.3168], ["Sr", 0.227, 0.7442, 0.6791], ["Sr", 0.3385, 0.2459, 0.4456], ["Sr", 0.3165, 0.9983, 0.8883], ["Sr", 0.0814, 0.5359, 0.8011], ["Sr", 0.0554, 0.3957, 0.0644], ["O", 0.6738, 0.1281, 0.2035], ["O", 0.9647, 0.2605, 0.9785]]}, "run_times": ["r²SCAN and HSE06 on the channel's crystal in our DFT code (8 atoms): 26 s on 16 vCPUs (Intel Xeon).", "melt, quench and vibrations of the glass with PET-MAD, 6 runs (101 atoms): 1,676 to 2,300 s each on 4 vCPUs (AMD EPYC).", "r²SCAN relaxation of the glass in our DFT code, 6 runs (101 atoms): 177 to 841 s each on 16 vCPUs (AMD EPYC, Intel Xeon).", "levels of the glass in our DFT code, once with HSE06 and twice with dielectric-dependent PBE0, 6 runs (101 atoms): 343 to 784 s each on 16 vCPUs (AMD EPYC).", "melt and quench of the insulator on the channel with PET-MAD, 10 runs (213 atoms): 531 to 1,423 s each on 16 vCPUs (AMD EPYC, Intel Xeon).", "r²SCAN relaxation of the stack in our DFT code, 10 runs (213 atoms): 207 to 408 s each on 16 vCPUs (AMD EPYC, Intel Xeon)."]}